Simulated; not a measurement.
{"formula": "LuCuS2", "space_group": "P3m1", "property": "band gap under pressure", "method": {"name": "r²SCAN, from cells of slightly less and more volume with the shape and atoms relaxed, at 0 K", "program": "dft", "known_error": "In our tests of r²SCAN on nine mostly stiff crystals without moments, the gap's dE/d ln V was on average 1.0 eV from the measured one and its dE/dP 7 meV per GPa, though a soft crystal's error per GPa can be many times that."}, "notes": ["The remaining notes are on the crystal's structure and ground state.", "r²SCAN puts Cu's and Ag's filled d levels too high, so such a compound's gap is typically 0.6 to 1.1 eV too narrow, and can close."], "values": {"gap_slope_with_pressure_meV_per_GPa": -30.0, "gap_slope_with_log_volume_eV": 2.52, "least_direct_gap_slope_with_log_volume_eV": -2.68, "hydrostatic_bulk_modulus_GPa": 84.1}, "structure": {"cell": {"a": 3.839, "c": 6.069}, "sites": [["Lu", "1a", 0, 0, 0], ["Cu", "1b", "1/3", "2/3", 0.3935], ["S", "1b", "1/3", "2/3", 0.7696], ["S", "1c", "2/3", "1/3", 0.267]], "relaxed_in": "r²SCAN", "starting_structure": "a calculated one from the Materials Project"}, "ground_state": {"method": "r²SCAN", "program": "dft", "energy_above_hull_meV_per_atom": 0, "band_gap_eV": 1.63, "magnetic_order": "none"}, "notes_on_the_results": {"notes": ["With 2% less and more volume (steps of 0.02 in ln V), and the shape and atoms relaxed, the pressure changes by +1.76 and −1.60 GPa, which is a bulk modulus of 84.1 GPa. Each 1% of volume changes a by 0.33% and c by 0.34%.", "The r²SCAN gap changes by −52 meV when squeezed and by +49 meV when stretched, so dE/d ln V is 2.52 eV and dE/dP is −30.0 meV per GPa.", "The least direct gap changes by +51 meV when squeezed and by −56 meV when stretched, so its dE/d ln V is −2.68 eV and its dE/dP is 31.9 meV per GPa."]}, "run_times": {"this_property": ["r²SCAN relaxation in a fixed cell, 5 runs (4 atoms, 576 k-points): from 12 s (4 steps) to 18 s (1 step) on 4 vCPUs (AMD EPYC), summing to 80 s.", "r²SCAN single point with band energies, 3 runs (4 atoms, 144 k-points, bands at 38 k-points): 10 to 11 s each on 4 vCPUs (AMD EPYC), summing to 32 s.", "Together these used 7.5 vCPU-minutes."]}}